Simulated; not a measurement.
{"formula": "RbNa2AuO2", "space_group": "Pnnm", "property": "elastic stiffness", "method": {"name": "r²SCAN, from the stresses under strains of about 1% with the atoms relaxed, at 0 K", "program": "dft", "known_error": "In our tests of r²SCAN on semiconductors and insulators without moments, the bulk modulus was typically 6% from the measured one (167 crystals), and the shear modulus 4%, mostly too high (57)."}, "notes": ["The constants are the independent ones, in Voigt's notation, with x along a and y in the plane of a and b.", "The first three moduli are a polycrystal's, as Hill's means of Reuss's and Voigt's bounds, and they give the sound speeds and the Debye temperature. The hydrostatic bulk modulus is a single crystal's, in the limit of zero pressure. The minimum conductivity is Cahill's estimate of what vibrations alone would carry in the same solid fully disordered, at high temperature, and isn't the crystal's.", "An elastically stable crystal can still have unstable vibrations.", "The values leave out spin–orbit coupling.", "The remaining notes are on the crystal's structure and ground state.", "In our tests on compounds of Rh, Ir, Pd, Pt or Au with oxygen or a halogen, the gap in r²SCAN was typically 30 to 50% narrower than HSE06's, which may itself be too wide.", "With spin–orbit coupling a gap in r²SCAN is usually too narrow, so it needn't be nearer the real one than the gap without."], "values": {"bulk_modulus_GPa": 34.8, "shear_modulus_GPa": 19.1, "young_modulus_GPa": 48.5, "poisson_ratio": 0.27, "elastically_stable": true, "elastic_constants_GPa": {"C11": 59.2, "C12": 25.0, "C13": 30.5, "C22": 34.6, "C23": 30.4, "C33": 68.7, "C44": 24.3, "C55": 25.2, "C66": 33.1}, "density_g_per_cm3": 5.31, "hydrostatic_bulk_modulus_GPa": 32.4, "bulk_modulus_bounds_GPa": [32.4, 37.1], "shear_modulus_bounds_GPa": [16.6, 21.6], "universal_anisotropy_index": 1.6, "bulk_over_shear_modulus": 1.82, "young_moduli_along_x_y_z_GPa": [39.4, 18.2, 40.2], "linear_compressibilities_along_x_y_z_per_TPa": [6.42, 22.9, 1.59], "longitudinal_sound_speed_km_per_s": 3.37, "transverse_sound_speed_km_per_s": 1.9, "mean_sound_speed_km_per_s": 2.11, "debye_temperature_K": 237, "minimum_lattice_thermal_conductivity_W_per_m_K": 0.56}, "structure": {"cell": {"a": 5.631, "b": 9.89, "c": 4.046}, "sites": [["Rb", "2a", 0, 0, 0], ["Na", "4g", 0.4334, 0.2267, 0], ["Au", "2c", 0, 0.5, 0], ["O", "4g", 0.2249, 0.658, 0]], "relaxed_in": "r²SCAN", "starting_structure": "a measured one from the Crystallography Open Database"}, "ground_state": {"method": "r²SCAN", "program": "dft", "energy_above_hull_meV_per_atom": 0, "magnetic_order": "none"}, "run_times": {"this_property": ["r²SCAN relaxation in a fixed cell for the elastic constants, 7 runs (12 atoms, 105 k-points): from 7 s to 14 s (both of those: 4 steps) on 16 vCPUs, summing to 73 s."]}}